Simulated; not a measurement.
{"formula": "CaCoCuGe2", "space_group": "I-4m2", "property": "plasma frequency and Fermi velocity", "method": {"name": "r²SCAN", "program": "The DFT code and BoltzTraP2 26.3.1", "known_error": "In our tests on 28 metals, its plasma frequencies missed the measured ones by 13% in the median and were mostly too high, most of all in the magnets Fe and FeSn, at 1.7 and 2.6 times the measured."}, "notes": ["BoltzTraP2 interpolated the bands from 552 irreducible k-points. The sums over the Fermi surface are at 300 K, without spin–orbit coupling. The plasma frequency is Drude's, unscreened. All electrons are taken to have one mean free path λ, which isn't calculated. Correlations that make electrons heavier are left out.", "These are the figures of the magnetic order that is given, and can change much with that order.", "The remaining notes are on the crystal's structure and ground state.", "r²SCAN puts the magnetic metals Cr, Fe and Co too low in energy beside many of their compounds, so one that has been made can seem unstable, most of all where that element is among its competing phases.", "r²SCAN can give a metal moments that are too large, or that the real one lacks, and can choose the wrong order."], "values": {"plasma_frequency_eV": 3.01, "rms_fermi_velocity_1e5_m_per_s": 3.52, "resistivity_times_mean_free_path_1e-16_ohm_m2": 20.7, "lowest_plasma_frequency_eV": 2.84, "highest_plasma_frequency_eV": 3.33, "resistivity_times_mean_free_path_along_best_axis_1e-16_ohm_m2": 18.3, "resistivity_times_mean_free_path_along_worst_axis_1e-16_ohm_m2": 22.1}, "structure": {"cell": {"a": 4.063, "c": 10.227}, "sites": [["Ca", "2a", 0, 0, 0], ["Co", "2c", 0, 0.5, 0.25], ["Cu", "2d", 0, 0.5, 0.75], ["Ge", "4e", 0, 0, 0.3741]], "relaxed_in": "r²SCAN", "starting_structure": "a calculated one from the Alexandria database"}, "ground_state": {"method": "r²SCAN", "program": "dft", "energy_above_hull_meV_per_atom": 24, "magnetic_order": "antiferromagnetic"}, "notes_on_the_results": {"notes": ["The plasma frequency is 2.84 eV in the ab plane and 3.33 along c, with a root mean square of 3.01. On their own k-mesh, these sums have 0.47 states per eV and atom at the Fermi level.", "The resistivity times λ is 22.1 × 10⁻¹⁶ Ω m² in the ab plane and 18.3 along c, with a harmonic mean of 20.7."]}, "run_times": {"this_property": ["r²SCAN single point with band energies, 5 runs (10 atoms, 576 k-points, spin-polarised): from 43 s (bands at 84 k-points) to 1.9 min (bands at 320 k-points) on 16 vCPUs (AMD EPYC), summing to 6.2 min.", "BoltzTraP2, band interpolation and Boltzmann transport, 3 runs (10 atoms, 12 bands): from 6 s (84 irreducible k-points) to 9 s (552 irreducible k-points) on 4 vCPUs (AMD EPYC), summing to 22 s.", "Together these used 1.7 vCPU-hours."]}}